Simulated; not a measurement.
{"formula": "V3Fe4", "space_group": "R-3", "property": "electric field gradients and quadrupole couplings", "method": {"name": "r²SCAN", "program": "dft", "known_error": "In our tests on 74 crystals, none a known magnet or with a U, 83 quadrupole couplings lay typically 10% from the measured ones, but small ones can be far off, and in four salts with nearly degenerate d orbitals Fe's Mössbauer splittings were mostly 1.6 to 3 times too large."}, "notes": ["The gradients are for atoms at rest. Vzz is the tensor's principal value of largest size. A coupling is the size of eQVzz/h, for the isotope's tabulated quadrupole moment Q (Stone, IAEA, INDC(NDS)-0833, 2021). A site's number counts its element's sites in the structure's order.", "The gradients are those of the magnetic state, whose order, uneven filling of the orbitals or slight distortion can give a site a gradient or an asymmetry that the structure's symmetry forbids. Where it makes a site's atoms differ, the largest is given. An NQR line leaves out the hyperfine field of that order, which would split it.", "The remaining notes are on the crystal's structure and ground state.", "r²SCAN puts the magnetic metals Cr, Fe and Co too low in energy beside many of their compounds, so one that has been made can seem unstable, most of all where that element is among its competing phases.", "r²SCAN can give a metal moments that are too large, or that the real one lacks, and can choose the wrong order."], "caution": "Some of these results are doubtful; see the notes after them.", "values": {"sites": {"V": {"Vzz_1e21_V_per_m2": -0.39, "asymmetry": 0.37, "Vzz_axis": "towards a neighbouring Fe", "isotope": "51V", "quadrupole_coupling_size_MHz": 0.491, "highest_NQR_line_MHz": 0.104}, "Fe1": {"Vzz_1e21_V_per_m2": -2.29, "asymmetry": 0.0}, "Fe2": {"Vzz_1e21_V_per_m2": -0.27, "asymmetry": 0.0}, "Fe3": {"Vzz_1e21_V_per_m2": -1.19, "asymmetry": 0.09}}}, "structure": {"cell": {"a": 10.939, "c": 5.066}, "sites": [["V", "18f", 0.0463, 0.2356, 0.1707], ["Fe", "3a", 0, 0, 0], ["Fe", "3b", 0, 0, 0.5], ["Fe", "18f", 0.0478, 0.2389, 0.6677]], "relaxed_in": "r²SCAN", "starting_structure": "a calculated one from the Alexandria database"}, "ground_state": {"method": "r²SCAN", "program": "dft", "energy_above_hull_meV_per_atom": 45, "magnetic_order": "ferrimagnetic"}, "notes_on_the_results": {"notes": ["By Löwdin's projections, V's d orbitals hold 3.96 electrons, and dxy + dx²−y² − (dxz + dyz)/2 − dz² is −0.02, with z along the axis of Vzz. These counts move charge from anions to cations, so they compare only between sites with like neighbours, and to about 0.03 electron. A positive imbalance makes Vzz more positive, but uneven p orbitals, which aren't counted, often outweigh it.", "At Fe1, Fe2 and Fe3, a coarser mesh of k-points may change the gradient by up to a quarter, or by 0.04 × 10²¹ V/m² where it is small."]}, "run_times": {"this_property": ["r²SCAN single point with electric field gradients, 2 runs (14 atoms, spin-polarised): 55 s (640 k-points) and 1.9 min (1,080 k-points) on 16 vCPUs.", "r²SCAN single point (14 atoms, 640 k-points, spin-polarised): 41 s on 16 vCPUs (AMD EPYC).", "Together these used 56 vCPU-minutes."]}}